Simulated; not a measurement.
{"series": "Capture at the levels of Sc_Ce in fluorite CeO₂", "what_changes": "the charge", "about": "These values are gathered from the members' own records, and the series may have further members that aren't given here. A pair of members is compared in the methods that have both. The methods disagree on it if two put it in opposite orders, each by more than any stated margin, and it's otherwise too close to tell if one is within that margin. Signs are counted likewise. A percentage is null where the mean size is within the margin. Agreement between methods doesn't show that they're right.", "quantities": [{"quantity": "the level above the valence band, in eV", "methods_and_checks": ["DFT, in supercells of 120 to 224 sites, with the screened hybrid HSE06, r²SCAN with 1/ε∞ of exact exchange (DD-r²SCAN), the middle-range hybrid HISS and plain r²SCAN. Each has its own band edges and its own curves, along the line between the two charges' minima. A small v is a vacancy. HSE06's levels passed their lab check, missing 55 measured ones, mostly in Si, Ge and GaN, by 0.13 eV on average (10% of the gap), while HISS's and r²SCAN's failed it. HSE06's differences within a host missed by 0.14 eV, nearly their own mean size, its only three in oxides were about 0.4 eV too shallow, and no gate oxide or silicon nitride was checked."], "members": [{"member": "(+2/+1)", "note": "Its own record has further notes. The search for starts, in HSE06 or r²SCAN, met a state well under its own lowest Sc_Ce(+2), at this charge or another, in which the host had rearranged further or another defect had formed. That state wasn't taken as a start. The search for starts, in HSE06 or r²SCAN, met a state well under its own lowest Sc_Ce(+1), at this charge or another, in which the host had rearranged further or another defect had formed. That state wasn't taken as a start.", "HSE06": 0.64, "DD-r²SCAN": 0.72, "r²SCAN": 0.06}, {"member": "(+1/0)", "note": "Its own record has further notes. The search for starts, in HSE06 or r²SCAN, met a state well under its own lowest Sc_Ce(+1), at this charge or another, in which the host had rearranged further or another defect had formed. That state wasn't taken as a start.", "HSE06": 0.79, "DD-r²SCAN": 0.85, "HISS": 1.17}, {"member": "(0/-1)", "note": "Its own record has further notes.", "HSE06": 0.8, "DD-r²SCAN": 0.86, "HISS": 1.22, "r²SCAN": 0.19}]}, {"quantity": "the mean of the two charges' relaxation energies, in eV", "methods_and_checks": ["DFT, in supercells of 120 to 224 sites, with the screened hybrid HSE06, r²SCAN with 1/ε∞ of exact exchange (DD-r²SCAN), the middle-range hybrid HISS and plain r²SCAN. Each has its own band edges and its own curves, along the line between the two charges' minima. A small v is a vacancy. These missed their lab check: 20 in HSE06, mostly in GaN, were too large by 0.17 eV on average (53% of their mean), as an offset and not a factor, though changes within a host were good to 28%."], "members": [{"member": "(+2/+1)", "note": "Its own record has further notes. HSE06's, DD-r²SCAN's and r²SCAN's rest on an extended curve.", "HSE06": 1.19, "DD-r²SCAN": 1.12, "r²SCAN": 0.88}, {"member": "(+1/0)", "note": "Its own record has further notes. DD-r²SCAN's and r²SCAN's rest on an extended curve.", "HSE06": 1.12, "DD-r²SCAN": 1.12, "HISS": 1.29, "r²SCAN": 0.84}, {"member": "(0/-1)", "note": "Its own record has further notes. HSE06's, DD-r²SCAN's and r²SCAN's rest on an extended curve.", "HSE06": 1.29, "DD-r²SCAN": 1.2, "HISS": 1.44}]}, {"quantity": "the classical barrier to capturing an electron, in eV, where the level is in the gap and the curves give one under 2.5", "methods_and_checks": ["DFT, in supercells of 120 to 224 sites, with the screened hybrid HSE06, r²SCAN with 1/ε∞ of exact exchange (DD-r²SCAN), the middle-range hybrid HISS and plain r²SCAN. Each has its own band edges and its own curves, along the line between the two charges' minima. A small v is a vacancy. These missed their lab check: half of 16 in HSE06 were 0.12 to 2.3 eV where the measured activation energy is under 0.09, so a high one doesn't show that the real capture is slow."], "members": [{"member": "(+2/+1)", "note": "Its own record has further notes. HSE06's and DD-r²SCAN's rest on an extended curve."}, {"member": "(+1/0)", "note": "Its own record has further notes. HSE06's, DD-r²SCAN's, HISS's and r²SCAN's rest on an extended curve."}, {"member": "(0/-1)", "note": "Its own record has further notes. HSE06's and DD-r²SCAN's rest on an extended curve."}]}, {"quantity": "the classical barrier to capturing a hole, in eV, where the level is in the gap and the curves give one under 2.5", "methods_and_checks": ["DFT, in supercells of 120 to 224 sites, with the screened hybrid HSE06, r²SCAN with 1/ε∞ of exact exchange (DD-r²SCAN), the middle-range hybrid HISS and plain r²SCAN. Each has its own band edges and its own curves, along the line between the two charges' minima. A small v is a vacancy. These missed their lab check: half of 16 in HSE06 were 0.12 to 2.3 eV where the measured activation energy is under 0.09, so a high one doesn't show that the real capture is slow."], "members": [{"member": "(+2/+1)", "note": "Its own record has further notes. HSE06's, DD-r²SCAN's and r²SCAN's rest on an extended curve.", "HSE06": 0.04, "DD-r²SCAN": 0.01}, {"member": "(+1/0)", "note": "Its own record has further notes. HSE06's, DD-r²SCAN's, HISS's and r²SCAN's rest on an extended curve.", "HSE06": 0.01, "DD-r²SCAN": 0.0, "HISS": 0.01}, {"member": "(0/-1)", "note": "Its own record has further notes. HSE06's, DD-r²SCAN's, HISS's and r²SCAN's rest on an extended curve.", "HSE06": 0.02, "DD-r²SCAN": 0.0, "HISS": 0.0}]}]}